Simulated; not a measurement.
{"formula": "Sr6BiAl(BO3)6", "space_group": "R-3", "property": "Seebeck coefficient against doping and temperature", "of": {"carriers": "holes"}, "method": {"name": "Boltzmann equation at a constant relaxation time, on HSE06's bands with spin–orbit coupling, as our own script fitted them to its levels and r²SCAN's", "program": "The DFT code and BoltzTraP2 26.3.1", "known_error": "In our only tests with gaps over 1 eV in r²SCAN, on three oxides and TiCoSb, whose gaps reach 2.2 eV, it fell short of all 14 measured coefficients, typically by a third."}, "notes": ["BoltzTraP2 interpolated the bands from 56 k-points that symmetry leaves distinct, and misses further points near the edges by about 1 meV.", "Each mass is that of one parabolic band with as many holes and the same conductivity or Seebeck coefficient.", "The values without an axis are for grains of all orientations side by side.", "While one sign of carrier conducts, the coefficient depends on how the relaxation time changes with energy, and not on its length. The second set of values has scattering in proportion to the density of states, which in doped crystals missed measurements by more, nearly always falling short, and sometimes had the wrong sign.", "The highest power factor is sought among the dopings of 10¹⁷ to 10²¹ per cm³ that give the coefficient the carriers' own sign, and leave the Fermi level within 0.5 eV of the gap.", "Doping only moves the Fermi level in the static crystal's bands, which is crude at 10²¹ per cm³. Phonon drag and polarons are left out, and whether the crystal can be so doped or so heated isn't calculated.", "The remaining notes are on the crystal's structure and ground state.", "With spin–orbit coupling a gap in r²SCAN is usually too narrow, so it needn't be nearer the real one than the gap without."], "structure": {"cell": {"a": 12.234, "c": 9.146}, "sites": [["Sr", "18f", 0.0419, 0.472, 0.3039], ["Bi", "3a", 0, 0, 0], ["Al", "3b", 0, 0, 0.5], ["B", "18f", 0.0572, 0.1914, 0.2471], ["O", "18f", 0.0073, 0.2619, 0.1965], ["O", "18f", 0.0322, 0.866, 0.1572], ["O", "18f", 0.0386, 0.1485, 0.3896]], "relaxed_in": "r²SCAN", "starting_structure": "a calculated one from the Materials Cloud three-dimensional crystals database, as copied in the data set Massive Atomic Diversity"}, "values": {"net_doping_per_cm3": [1e+18, 1e+19, 1e+20, 1e+21], "seebeck_coefficient_microvolt_per_K": {"300 K": [699, 501, 302, 101], "600 K": [729, 530, 331, 120], "900 K": [735, 536, 337, 124]}, "seebeck_coefficient_with_scattering_by_density_of_states_microvolt_per_K": {"300 K": [679, 481, 285, 100], "600 K": [727, 528, 330, 125], "900 K": [738, 539, 340, 129]}, "seebeck_coefficient_by_axis_microvolt_per_K": {"a": {"300 K": [702, 503, 305, 105], "600 K": [731, 532, 333, 122], "900 K": [736, 538, 338, 125]}, "c": {"300 K": [698, 500, 301, 99], "600 K": [728, 529, 330, 120], "900 K": [734, 536, 336, 123]}}, "conductivity_over_relaxation_time_1e18_per_ohm_m_s": {"300 K": [0.0067, 0.067, 0.66, 5.7], "600 K": [0.0049, 0.049, 0.48, 4.1], "900 K": [0.0037, 0.037, 0.37, 3.1]}, "conductivity_over_relaxation_time_by_axis_1e18_per_ohm_m_s": {"a": {"300 K": [0.0033, 0.033, 0.33, 2.9], "600 K": [0.0025, 0.025, 0.24, 2.1], "900 K": [0.0019, 0.019, 0.19, 1.6]}, "c": {"300 K": [0.013, 0.13, 1.3, 11], "600 K": [0.0097, 0.097, 0.96, 8.1], "900 K": [0.0074, 0.074, 0.73, 6.1]}}, "fermi_level_below_the_valence_band_top_eV": {"300 K": [-0.16, -0.1, -0.04, 0.04], "600 K": [-0.36, -0.24, -0.12, 0.02], "900 K": [-0.57, -0.39, -0.21, -0.01]}, "conductivity_mass_in_electron_masses": {"300 K": [4.2, 4.2, 4.3, 5.0], "600 K": [5.7, 5.8, 5.8, 6.8], "900 K": [7.6, 7.6, 7.7, 9.1]}, "seebeck_mass_in_electron_masses": {"300 K": [4.9, 4.9, 4.8, 3.6], "600 K": [3.1, 3.1, 3.0, 2.3], "900 K": [2.2, 2.2, 2.1, 1.6]}, "highest_power_factor_over_relaxation_time_1e10_W_per_m_K2_s": {"300 K": 8.4, "600 K": 8.0, "900 K": 6.3}, "doping_at_that_power_factor_per_cm3": {"300 K": 4e+20, "600 K": 4e+20, "900 K": 4e+20}, "seebeck_coefficient_at_that_power_factor_microvolt_per_K": {"300 K": 186, "600 K": 198, "900 K": 203}, "gap_of_these_bands_eV": 4.48}, "ground_state": {"method": "r²SCAN", "program": "dft", "energy_above_hull_meV_per_atom": 0, "magnetic_order": "none"}, "notes_on_the_results": {"notes": ["The bands are r²SCAN's, corrected by a fit to HSE06's own levels at 36 k-points. Near the edges the fit misses a point that is left out of it by about 1 meV, on average.", "The bands have a gap of 4.48 eV, against a gap of 3.73 eV in r²SCAN with spin–orbit coupling.", "Within 0.3 eV of their top, the valence bands have maxima at a point near k = (0, 1, 0.1) (2 valleys). Here k is in the reciprocal axes of the conventional cell. Valleys with a barrier of under 15 meV between them count as one.", "The remaining notes are on the crystal's structure and ground state.", "Without spin–orbit coupling, a wide gap in r²SCAN of an oxide of Bi is typically within about 10% of the measured edge of absorption."]}, "run_times": {"this_property": ["r²SCAN+SOC single point with band energies, 3 runs (32 atoms, 3×3×3 k-mesh): from 17 s (bands at 6 k-points) to 79 s (bands at 77 k-points) on 16 vCPUs (AMD EPYC), summing to 2.0 min.", "Gaussian-process model of a hybrid's correction to the bands, 3 runs: 1 s each on 4 vCPUs (AMD EPYC), summing to 3 s.", "HSE06+SOC single point with band energies, 5 runs (32 atoms, 3×3×3 k-mesh, bands at 6 k-points, light settings): 4.4 to 4.7 min each on 16 vCPUs (AMD EPYC), summing to 23 min.", "BoltzTraP2, band interpolation and Boltzmann transport (32 atoms, 8 bands, 56 irreducible k-points): 4 s on 4 vCPUs (AMD EPYC).", "BoltzTraP2, band interpolation and search for valleys (32 atoms, 8 bands, 56 irreducible k-points): 2 s on 4 vCPUs (AMD EPYC).", "Together these used 6.6 vCPU-hours."]}}